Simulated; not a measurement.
{"formula": "Y6SnSe5", "space_group": "C2/m", "property": "orbital make-up of the electronic states", "method": {"name": "r²SCAN+rVV10, with Löwdin's projections of the states", "program": "our DFT code", "known_error": "In our tests on 61 crystals, our DFT code and VASP agreed within 0.05 eV on a centre and 1 point on a share nine times in ten, but another choice of orbitals often changes a share by 10 to 60% of itself, and typically moves a centre by 0.1 eV, or by 0.3 for an early metal's d and 0.7 for a metal's p."}, "notes": ["Our DFT code projects the states on free atoms' orbitals, made orthogonal by Löwdin's method, and our own script averages over energy, so counts and shares are approximate.", "A shell's centre is the mean energy of the middle 80% of its filled states, over all its element's atoms, and its marks are the means around their 10% and 90% points. Its count includes its share of the bonds, so a formally empty shell has one too.", "Energies are from the Fermi level, and states are counted down to −17 eV. A shell may have gaps between its marks, so its centre is a mean and needn't be a level. Weight in a distant band can pull a mark far out, and the centre too.", "Densities of states are of both spins, and are converged to about 5%, except beside narrow peaks and in dips. Those at the Fermi level are averaged over about 0.1 eV, so beside a steep edge they take in its tail.", "The rest of the states lies in shells that aren't named, such as most elements' outer s, or in no orbital, as between the atoms. Most metals' empty p shells aren't projected on, so their neighbours' counts and shares take in part of that weight.", "The d shell of Y is wide enough to take in part of the neighbours' states, so its weight in the filled states and at the Fermi level can be too high.", "These states are calculated without spin–orbit coupling, which would split Se 4p and Sn 5p."], "structure": {"cell": {"a": 7.144, "b": 12.357, "c": 7.131, "beta": 109.47}, "sites": [["Y", "4i", 0.2533, 0, 0.747], ["Y", "8j", 0.2465, 0.3314, 0.7452], ["Sn", "2a", 0, 0, 0], ["Se", "2d", 0, 0.5, 0.5], ["Se", "4g", 0, 0.3328, 0], ["Se", "4h", 0, 0.1653, 0.5]], "relaxed_in": "r²SCAN+rVV10", "starting_structure": "a calculated one from the Alexandria database"}, "values": {"filled_shells": {"Y 4d": {"electrons_per_atom": 2.1, "centre_eV": null, "lower_mark_eV": null, "upper_mark_eV": -0.4}, "Sn 5s": {"electrons_per_atom": 1.3, "centre_eV": -7.94, "lower_mark_eV": -8.2, "upper_mark_eV": -5.9}, "Sn 5p": {"electrons_per_atom": 3.2, "centre_eV": -2.14, "lower_mark_eV": -4.1, "upper_mark_eV": -1.5}, "Se 4p": {"electrons_per_atom": 4.6, "centre_eV": -5.14, "lower_mark_eV": -6.2, "upper_mark_eV": -4.2}}, "states_at_the_fermi_level_per_eV_per_atom": 0.39, "mean_states_per_eV_per_atom_in_ranges_from_the_fermi_level": {"−1.5 to 0 eV": 0.22, "−0.3 to 0 eV": 0.36, "0 to 0.3 eV": 0.45, "0 to 1.5 eV": 0.64}, "shares_at_the_fermi_level_percent": {"Y 4d": 82, "Se 4p": 7, "Sn 5p": 4, "the rest": 7}, "states_at_the_fermi_level_per_eV_per_atom_of_its_element": {"Y 4d": 0.63, "Sn 5s": 0.004, "Sn 5p": 0.17, "Se 4p": 0.065}}, "ground_state": {"method": "r²SCAN+rVV10", "program": "our DFT code", "energy_above_hull_meV_per_atom": 4, "magnetic_order": "none"}, "notes_on_the_results": {"notes": ["Part of Y 4d lies far down, among the s bands, which pull its lower mark down to −10.0 eV, and can pull its centre too, which comes out at −3.64 eV, so neither is given as a value.", "Within 1.5 eV of the Fermi level the density of states, per eV and atom and averaged over about 0.1 eV, is highest (0.96) at the upper end of that range. Within 1.5 eV of the Fermi level it is lowest (0.076) at the lower end of that range."]}, "run_times": {"this_property": ["Our DFT code, r²SCAN+rVV10 single point with density of states (12 atoms, 6×6×6 k-mesh, 1,210-point k-mesh for the density of states): 58 s on 16 vCPUs (AMD EPYC)."]}}